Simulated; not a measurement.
{"formula": "PdPtAgAl", "space_group": "P4mm", "property": "relaxed structure and formation energy", "method": {"name": "r²SCAN", "program": "our DFT code", "known_error": "On alloys and other crystals with few anions or none in our tests, it missed measured formation enthalpies by 0.05 eV per atom and volumes by 1.5% on average. Its competing phases and elements may have used any of our builds. Put on one zero, their energies agreed within 0.13 meV per atom in nine of ten, but about one magnetic run in fifty ended in another state."}, "notes": ["A learned potential took the relaxation's first steps, and DFT finished it. No distortion of lower symmetry was looked for, except any that an order of spins or orbitals brings, so the crystal may be unstable against one.", "The values with spin–orbit coupling rest on a further run, with no atom moved. All the others leave it out. In our tests on six compounds, our DFT code and VASP differed by 0.01 eV per atom on average in the coupling's effect on the formation energy.", "The hull is built from a list of measured and predicted phases of these elements, in the same method. Most of those were relaxed by a learned potential and then loosely by DFT, which in a few left the potential's cell as it was.", "In our tests the cohesive energies of 22 transition metals missed by 0.4 eV per atom on average, and a compound carries its elements' errors in proportion.", "The states at the Fermi level are averaged over about 0.1 eV.", "The formation energy is relative to fcc Pd (ferromagnetic in r²SCAN, unlike the real metal; the moments lower that metal by about 10 meV per Pd atom), fcc Pt, fcc Ag and fcc Al.", "Our list of phases has no other structure of this formula, so none was compared."], "structure": {"cell": {"a": 2.894, "c": 7.227}, "sites": [["Pd", "1a", 0, 0, 0], ["Pt", "1a", 0, 0, 0.4317], ["Ag", "1b", 0.5, 0.5, 0.7199], ["Al", "1b", 0.5, 0.5, 0.2174]], "relaxed_in": "r²SCAN", "before_relaxation": {"source": "a calculated one from the Alexandria database", "space_group": "P4mm", "cell": {"a": 2.928, "c": 7.257}, "sites": [["Pd", "1a", 0, 0, 0], ["Pt", "1a", 0, 0, 0.4299], ["Ag", "1b", 0.5, 0.5, 0.7182], ["Al", "1b", 0.5, 0.5, 0.2169]]}}, "values": {"formation_energy_eV_per_atom": -0.661, "energy_above_hull_meV_per_atom": 14, "cohesive_energy_eV_per_atom": 4.72, "band_gap_eV": 0.0, "states_at_fermi_level_per_eV_per_atom": 0.25, "unenhanced_sommerfeld_coefficient_mJ_per_K2_per_mol_of_atoms": 0.59, "density_g_per_cm3": 11.97, "volume_Å3_per_atom": 15.13, "magnetic_order": "none", "formation_energy_with_spin_orbit_eV_per_atom": -0.642, "band_gap_with_spin_orbit_eV": 0.0, "states_at_fermi_level_with_spin_orbit_per_eV_per_atom": 0.26, "dimensions_of_bonding": 3, "is_polar": true, "nearest_neighbours_Å": {"Pt–Al": 2.57, "Pd–Al": 2.58, "Pd–Ag": 2.88}, "neighbours": {"Pd": "4 Al at 2.58 Å, 4 Ag at 2.88 Å and 4 Pd at 2.89 Å", "Pt": "4 Al at 2.57 Å, 4 Pt at 2.89 Å and 4 Ag at 2.92 Å", "Ag": "4 Pd at 2.88 Å, 4 Ag at 2.89 Å and 4 Pt at 2.92 Å [cuboctahedron]", "Al": "4 Pt at 2.57 Å, 4 Pd at 2.58 Å and 4 Al at 2.89 Å [distorted cuboctahedron]"}, "shortest_distances_of_other_pairs_Å": {"Pd–Pt": 3.12, "Ag–Al": 3.59}, "lowest_mixture_of_other_formulas": [{"formula": "PdPtAl", "space_group": "Pnma", "share_of_atoms": 0.75, "formation_energy_eV_per_atom": -0.899, "structure_is_from": "our own calculations"}, {"formula": "Ag", "share_of_atoms": 0.25}], "energy_above_that_mixture_meV_per_atom": 14}, "notes_on_the_results": {"notes": ["No lower state came from starting with parallel spins."]}, "run_times": {"relaxation_and_ground_state": ["The learned potential PET-MAD, first guess at the structure, which DFT may not use (4 atoms): 10 s on 4 vCPUs (Intel Xeon).", "Our DFT code, r²SCAN single point, 4 runs (4 atoms): from 7 s (576 k-points, light settings) to 11 s (576 k-points, spin-polarised, light settings) on 4 vCPUs (AMD EPYC), summing to 38 s.", "Our DFT code, r²SCAN relaxation (4 atoms, 600 k-points, 6 steps): 13 s on 4 vCPUs (AMD EPYC).", "Our DFT code, r²SCAN relaxation (4 atoms, 3,468 k-points, 9 steps): 20 s on 16 vCPUs (AMD EPYC).", "Our DFT code, r²SCAN single point with band energies (4 atoms, 726 k-points, bands at 329 k-points): 18 s on 4 vCPUs (AMD EPYC).", "Our DFT code, r²SCAN single point with density of states (4 atoms, 2,250 k-points): 21 s on 4 vCPUs (AMD EPYC).", "Our DFT code, r²SCAN+SOC single point with density of states (4 atoms, 2,250 k-points): 24 s on 16 vCPUs (AMD EPYC).", "Together these used 18 vCPU-minutes."]}}